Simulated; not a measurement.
{"formula": "Ca2NiO4", "space_group": "I4/mmm", "property": "relaxed structure and formation energy", "method": {"name": "r²SCAN+U (U = 2.4 eV on Ni)", "program": "dft", "known_error": "On oxides and halides with a U in our tests, it missed measured formation enthalpies by 0.03 eV per atom and volumes by 1% on average. Its competing phases and elements may have used any of our builds. Put on one zero, their energies agreed within 0.13 meV per atom in nine of ten, but about one magnetic run in fifty ended in another state."}, "notes": ["A learned potential took the relaxation's first steps, and DFT finished it. No distortion of lower symmetry was looked for, except any that an order of spins or orbitals brings, so the crystal may be unstable against one.", "The hull is built from a list of measured and predicted phases of these elements, in the same method. Most of those were relaxed by a learned potential and then loosely by DFT, which in a few left the potential's cell as it was.", "The energies of the metals with a U, and of O₂, F₂ and Cl₂, each have a shift that is fitted to measured formation enthalpies.", "The states at the Fermi level are averaged over about 0.1 eV.", "A label such as O1 counts that element's sites, in the structure's order.", "The formation energy is relative to fcc Ca, Ni's fitted energy and O₂'s fitted energy.", "r²SCAN+U can choose the wrong magnetic order, or give one to a crystal that really has none."], "caution": "Some of these results are doubtful; see the notes after them.", "structure": {"cell": {"a": 3.719, "c": 11.593}, "sites": [["Ca", "4e", 0, 0, 0.3592], ["Ni", "2a", 0, 0, 0], ["O", "4c", 0, 0.5, 0], ["O", "4e", 0, 0, 0.1629]], "relaxed_in": "r²SCAN+U (U = 2.4 eV on Ni)", "before_relaxation": {"source": "a calculated one from the Open Quantum Materials Database", "space_group": "I4/mmm", "cell": {"a": 3.716, "c": 11.595}, "sites": [["Ca", "4e", 0, 0, 0.3594], ["Ni", "2a", 0, 0, 0], ["O", "4c", 0, 0.5, 0], ["O", "4e", 0, 0, 0.1637]]}}, "values": {"formation_energy_eV_per_atom": -2.209, "energy_above_hull_meV_per_atom": 70, "band_gap_eV": 0.0, "states_at_fermi_level_per_eV_per_atom": 0.47, "unenhanced_sommerfeld_coefficient_mJ_per_K2_per_mol_of_atoms": 1.1, "density_g_per_cm3": 4.2, "volume_Å3_per_atom": 11.45, "magnetic_order": "ferrimagnetic", "kind_of_order_is_decided_in_this_method": true, "net_moment_μB_per_formula_unit": 0.0, "dimensions_of_bonding": 3, "is_polar": false, "nearest_neighbours_Å": {"Ni–O": 1.86, "Ca–O": 2.28}, "neighbours": {"Ca": "9 O (1 at 2.28, 4 at 2.47 and 4 at 2.64 Å)", "Ni": "6 O (4 at 1.86 and 2 at 1.89 Å) [NiO₆ octahedron]", "O1": "2 Ni at 1.86 Å (180° apart) and 4 Ca at 2.47 Å", "O2": "1 Ni at 1.89 Å and 5 Ca (1 at 2.28 and 4 at 2.64 Å)"}, "shortest_distances_of_other_pairs_Å": {"Ca–Ni": 3.1, "Ca–Ca": 3.26, "Ni–Ni": 3.72}, "lowest_mixture_of_other_formulas": [{"formula": "Ca3Ni2O6", "space_group": "R-3c", "share_of_atoms": 0.786, "formation_energy_eV_per_atom": -2.285, "structure_is_by_analogy": true}, {"formula": "CaO2", "space_group": "C2/c", "share_of_atoms": 0.214, "formation_energy_eV_per_atom": -2.259, "structure_is_from": "OQMD"}], "energy_above_that_mixture_meV_per_atom": 70}, "notes_on_the_results": {"notes": ["Through its 9 O, Ca shares faces with 5 Ca and 4 Ni, edges with 4 Ca, and corners with 8 Ca and 1 Ni. Through its 6 O, Ni shares faces with 8 Ca, and corners with 2 Ca and 4 Ni (Ni–O–Ni 180°).", "Another structure of this formula, one built by analogy with a form of Ca₂MnO₄, in space group I4_1/acd, lies 17 meV per atom below the crystal. That structure has a formation energy of −2.225 eV per atom and 11.3 Å³ per atom, and is listed with 28 atoms in its primitive cell. On its own mesh of k-points, that structure's gap is zero in r²SCAN+U (a full calculation may find another magnetic order, and a gap that differs by about 1 eV).", "Occupations of the d shells' natural orbitals, out of 1 for each spin, with U = 2.4 eV on Ni: Ni, majority 1.00, 0.99 × 2, 0.76, 0.66 and minority 1.00 × 3, 0.39, 0.30.", "The electrons with a U may settle in several states, and this is the lowest that a search found in this cell.", "The crystal comes out as a metal with its U, which suits insulators: a U favours moments, and an order of charges or orbitals that would open a gap can be missed."]}, "run_times": {"relaxation_and_ground_state": ["The learned potential PET-OMat, first guess at the structure, which DFT may not use (7 atoms): 12 s on 4 vCPUs (Intel Xeon).", "r²SCAN+U single point, 30 runs: from 4 s (7 atoms, 75 k-points, spin-polarised, light settings) to 19 s (14 atoms, 200 k-points, spin-polarised, light settings) on 4 vCPUs, summing to 4.6 min.", "r²SCAN+U single point, 6 runs (spin-polarised): from 7 s to 37 s (both of those: 14 atoms, 128 k-points, light settings) on 16 vCPUs (AMD EPYC), summing to 1.7 min.", "r²SCAN+U search for the lowest filling of the orbitals, 3 runs (7 atoms, 32 k-points, spin-polarised, light settings): 5 to 11 s each on 4 vCPUs (Intel Xeon), summing to 27 s.", "r²SCAN+U relaxation, 3 runs (spin-polarised): from 6 s (7 atoms, 512 k-points, 6 steps) to 28 s (28 atoms, 128 k-points, 5 steps) on 16 vCPUs (AMD EPYC), summing to 47 s.", "r²SCAN+U single point with band energies, 2 runs (7 atoms, 1,568 k-points, spin-polarised): 25 s (bands at 256 k-points) and 27 s (bands at 33 k-points) on 4 vCPUs.", "Together these used 64 vCPU-minutes."]}}